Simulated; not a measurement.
{"formula": "BiSn5Se7", "space_group": "Cmcm", "property": "plasma frequency and Fermi velocity", "method": {"name": "r²SCAN+rVV10", "program": "The DFT code and BoltzTraP2 26.3.1", "known_error": "In our tests on 28 metals, its plasma frequencies missed the measured ones by 13% in the median and were mostly too high, most of all in the magnets Fe and FeSn, at 1.7 and 2.6 times the measured."}, "notes": ["BoltzTraP2 interpolated the bands from 3084 irreducible k-points. The sums over the Fermi surface are at 300 K, without spin–orbit coupling. The plasma frequency is Drude's, unscreened. All electrons are taken to have one mean free path λ, which isn't calculated. Correlations that make electrons heavier are left out."], "structure": {"cell": {"a": 4.102, "b": 13.713, "c": 24.898}, "sites": [["Bi", "4c", 0, 0.2099, 0.25], ["Sn", "4a", 0, 0, 0], ["Sn", "8f", 0, 0.27, 0.5768], ["Sn", "8f", 0, 0.4611, 0.1491], ["Se", "4c", 0, 0.5597, 0.25], ["Se", "8f", 0, 0.0916, 0.1094], ["Se", "8f", 0, 0.1852, 0.679], ["Se", "8f", 0, 0.3649, 0.0374]], "relaxed_in": "r²SCAN+rVV10", "starting_structure": "a calculated one from the Alexandria database"}, "values": {"plasma_frequency_eV": 2.06, "rms_fermi_velocity_1e5_m_per_s": 3.38, "resistivity_times_mean_free_path_1e-16_ohm_m2": 43.9, "lowest_plasma_frequency_eV": 1.62, "highest_plasma_frequency_eV": 2.51, "resistivity_times_mean_free_path_along_best_axis_1e-16_ohm_m2": 31.6, "resistivity_times_mean_free_path_along_worst_axis_1e-16_ohm_m2": 60.7}, "ground_state": {"method": "r²SCAN+rVV10", "program": "dft", "energy_above_hull_meV_per_atom": 48, "magnetic_order": "none"}, "notes_on_the_results": {"notes": ["The plasma frequency is 2.51 eV along a, 1.93 along c and 1.62 along b, with a root mean square of 2.06. On their own k-mesh, these sums have 0.38 states per eV and atom at the Fermi level.", "The resistivity times λ is 31.6 × 10⁻¹⁶ Ω m² along a, 49.5 along c and 60.7 along b, with a harmonic mean of 43.9."]}, "run_times": {"this_property": ["r²SCAN+rVV10 single point with band energies, 15 runs (26 atoms, 80 k-points): from 19 s (bands at 44 k-points) to 4.5 min (bands at 320 k-points) on 16 vCPUs, summing to 35 min.", "BoltzTraP2, band interpolation and Boltzmann transport, 6 runs (26 atoms, 6 bands): from 3 s (172 irreducible k-points) to 94 s (3,084 irreducible k-points) on 4 vCPUs (AMD EPYC), summing to 2.0 min.", "Together these used 9.4 vCPU-hours."]}}